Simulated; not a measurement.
{"series": "interstitial O in a stack of orthorhombic Hf₀.₅Zr₀.₅O₂(100) on amorphous SiO₂, by its depth at interface 1, orthorhombic Hf₀.₅Zr₀.₅O₂(100) under amorphous SiO₂", "what_changes": "its depth, and with it the local bonds and strain, and the potential of any built-in field, which in a glass is an accident of this small cell", "about": "These values are gathered from the members' own records, and the series may have further members that aren't given here. A pair of members is compared in the methods that have both. The methods disagree on it if two put it in opposite orders, each by more than any stated margin, and it's otherwise too close to tell if one is within that margin. Signs are counted likewise. A percentage is null where the mean size is within the margin. Agreement between methods doesn't show that they're right.", "quantities": [{"quantity": "the formation energy of charge 0, in eV, with atoms exchanged with their elements", "methods_and_checks": ["Plane-wave PAW DFT, with waves that fade out about a cutoff of 510 eV and end at 561, the one k-point (¼, ¼, ¼) and 0.01 eV of Gaussian smearing. The meta-GGA r²SCAN and the screened hybrid HSE06 each relaxed all the atoms, at a fixed lattice. Each cell is a periodic stack of 200 to 350 atoms or so, and a charge's images are corrected for in a model of layered dielectrics. Each charge has the lowest form that a search found near that site with the charge kept at the defect. Where a level lies outside the stack's gap, one of its charges is only metastable, and may lie several eV over a form that gives its carrier to the bands. A layer's band edges are calculated apart, in the same functional on a k-mesh, and lined up by the potential at its inner atoms. They are the bulk material's, and lack a thin layer's confinement, though a monolayer's are those of the lone sheet. A crystal's have r²SCAN's shift from spin–orbit coupling, which nothing else has, and a glass's lie in the tails of its bands. Against 10 measured levels of dangling bonds at Si and SiC under SiO₂, HSE06 was 0.58 eV off on average (28% of the gap). That failed our check, as it did no better between like cases than predicting no change. On Si its +1/0 levels were on average 0.31 eV too low (28%), and its 0/−1 levels 0.13 eV too high (12%). On SiC those of a C adatom over a second-layer C, which may not be the measured centre, were 2.01 eV too high (62%). Against 46 measured levels of main-group defects in bulk crystals, placed in the middle of such stacks' channels, HSE06 gave a value for 43, and was 0.13 eV off on average (7% of the gap). That missed our marks, but beat predicting no change between like cases. Against 24 measured levels of transition metals placed likewise, HSE06 was 0.18 eV off on average (13% of the gap). That passed our check. Against 9 measured levels in insulators, which are less surely assigned, HSE06 gave a value for 7, and was 0.54 eV off on average (8% of the insulator's calculated gap), mostly too low. That missed our marks, but beat predicting no change between like cases. Against 36 measured valence offsets at insulators, HSE06 was 0.73 eV off on average (36% of their size), mostly too low. That missed our marks, but beat predicting no change between like cases. HSE06's isotropic hyperfine couplings were a median of 22% from 9 measured ones. That missed our marks, but beat predicting no change between like cases."], "members": [{"member": "5.6 Å into the orthorhombic Hf₀.₅Zr₀.₅O₂ from interface 2, orthorhombic Hf₀.₅Zr₀.₅O₂(100) over amorphous SiO₂ (started beside O57)", "HSE06": 1.6, "HISS": 1.6, "r²SCAN": 1.4}, {"member": "0.4 Å into the orthorhombic Hf₀.₅Zr₀.₅O₂ from interface 1, orthorhombic Hf₀.₅Zr₀.₅O₂(100) under amorphous SiO₂ (started beside O233)", "note": "In HSE06's charge 0, −1 and −2 the added atom has pushed one of the stack's own over 2 Å away. The place given is the added atom's, and the trap may lie several Å from it.", "r²SCAN": 0.97}, {"member": "0.2 Å into the orthorhombic Hf₀.₅Zr₀.₅O₂ from interface 1, orthorhombic Hf₀.₅Zr₀.₅O₂(100) under amorphous SiO₂ (started beside O98)", "note": "In HSE06's charge +1, 0, −1 and −2 the added atom has displaced one of the stack's own, which leaves O243 or O98 as the interstitial. ", "HSE06": 1.04, "HISS": 1.03, "r²SCAN": 0.88}, {"member": "0.1 Å into the orthorhombic Hf₀.₅Zr₀.₅O₂ from interface 1, orthorhombic Hf₀.₅Zr₀.₅O₂(100) under amorphous SiO₂ (started beside O121)", "note": "In charge 0 the atoms ended in different forms in HSE06 and r²SCAN, so part of their difference is one of structure. In HSE06's charge +1 and 0 the added atom has displaced one of the stack's own, which leaves O121 as the interstitial. In HSE06's charge −1 and −2 the added atom has pushed one of the stack's own over 2 Å away. The place given is the added atom's, and the trap may lie several Å from it.", "HSE06": 1.01, "HISS": 0.97, "r²SCAN": 0.88}, {"member": "1.2 Å into the amorphous SiO₂ from interface 1, orthorhombic Hf₀.₅Zr₀.₅O₂(100) under amorphous SiO₂ (started beside O145)", "note": "In HSE06 these atoms have left their sites in the clean stack, by up to 2.3 Å: in charge +2, O147, Si187 and O199; in charge +1, O147. The energies and levels of such a charge include that rearrangement. In charge −1 and −2 the atoms ended in different forms in HSE06 and r²SCAN, so part of their difference is one of structure. In HSE06's charge +2 and +1 the added atom has pushed one of the stack's own over 2 Å away. The place given is the added atom's, and the trap may lie several Å from it. In HSE06's charge −2 the atoms that have moved or rebonded reach nearly or right across the cell, so that form may need its own periodic images. ", "HSE06": 0.95, "HISS": 0.94, "r²SCAN": 0.86}, {"member": "1.3 Å into the amorphous SiO₂ from interface 1, orthorhombic Hf₀.₅Zr₀.₅O₂(100) under amorphous SiO₂ (started beside O254)", "HSE06": 0.92, "HISS": 0.84, "r²SCAN": 0.87}, {"member": "4.8 Å into the amorphous SiO₂ from interface 1, orthorhombic Hf₀.₅Zr₀.₅O₂(100) under amorphous SiO₂ (started beside O149)", "note": "Its own record counts from the other face of orthorhombic Hf₀.₅Zr₀.₅O₂, whose edge differs by +0.19 eV in HSE06. In HSE06's charge 0 the added atom has displaced one of the stack's own, which leaves O224 as the interstitial. In HSE06's charge −1 and −2 the added atom has pushed one of the stack's own over 2 Å away. The place given is the added atom's, and the trap may lie several Å from it.", "HSE06": 1.84, "HISS": 1.86, "r²SCAN": 1.78}]}, {"quantity": "the level 0/−1, in eV over the valence edge of orthorhombic Hf₀.₅Zr₀.₅O₂", "methods_and_checks": ["Plane-wave PAW DFT, with waves that fade out about a cutoff of 510 eV and end at 561, the one k-point (¼, ¼, ¼) and 0.01 eV of Gaussian smearing. The meta-GGA r²SCAN and the screened hybrid HSE06 each relaxed all the atoms, at a fixed lattice. Each cell is a periodic stack of 200 to 350 atoms or so, and a charge's images are corrected for in a model of layered dielectrics. Each charge has the lowest form that a search found near that site with the charge kept at the defect. Where a level lies outside the stack's gap, one of its charges is only metastable, and may lie several eV over a form that gives its carrier to the bands. A layer's band edges are calculated apart, in the same functional on a k-mesh, and lined up by the potential at its inner atoms. They are the bulk material's, and lack a thin layer's confinement, though a monolayer's are those of the lone sheet. A crystal's have r²SCAN's shift from spin–orbit coupling, which nothing else has, and a glass's lie in the tails of its bands. Against 10 measured levels of dangling bonds at Si and SiC under SiO₂, HSE06 was 0.58 eV off on average (28% of the gap). That failed our check, as it did no better between like cases than predicting no change. On Si its +1/0 levels were on average 0.31 eV too low (28%), and its 0/−1 levels 0.13 eV too high (12%). On SiC those of a C adatom over a second-layer C, which may not be the measured centre, were 2.01 eV too high (62%). Against 46 measured levels of main-group defects in bulk crystals, placed in the middle of such stacks' channels, HSE06 gave a value for 43, and was 0.13 eV off on average (7% of the gap). That missed our marks, but beat predicting no change between like cases. Against 24 measured levels of transition metals placed likewise, HSE06 was 0.18 eV off on average (13% of the gap). That passed our check. Against 9 measured levels in insulators, which are less surely assigned, HSE06 gave a value for 7, and was 0.54 eV off on average (8% of the insulator's calculated gap), mostly too low. That missed our marks, but beat predicting no change between like cases. Against 36 measured valence offsets at insulators, HSE06 was 0.73 eV off on average (36% of their size), mostly too low. That missed our marks, but beat predicting no change between like cases. HSE06's isotropic hyperfine couplings were a median of 22% from 9 measured ones. That missed our marks, but beat predicting no change between like cases."], "members": [{"member": "in charge 0, 5.6 Å into the orthorhombic Hf₀.₅Zr₀.₅O₂ from interface 2, orthorhombic Hf₀.₅Zr₀.₅O₂(100) over amorphous SiO₂; in charge −1, 5.8 Å into the orthorhombic Hf₀.₅Zr₀.₅O₂ from interface 2, orthorhombic Hf₀.₅Zr₀.₅O₂(100) over amorphous SiO₂ (started beside O57)", "note": "In HSE06 these two charges are never the lowest together.", "HSE06": 2.88, "HISS": 3.56, "TASK": 2.01, "r²SCAN": 1.86}, {"member": "in charge 0, 0.4 Å into the orthorhombic Hf₀.₅Zr₀.₅O₂ from interface 1, orthorhombic Hf₀.₅Zr₀.₅O₂(100) under amorphous SiO₂; in charge −1, 0.5 Å into the orthorhombic Hf₀.₅Zr₀.₅O₂ from interface 1, orthorhombic Hf₀.₅Zr₀.₅O₂(100) under amorphous SiO₂ (started beside O233)", "note": "In HSE06 these two charges are never the lowest together. In HSE06's charge 0, −1 and −2 the added atom has pushed one of the stack's own over 2 Å away. The place given is the added atom's, and the trap may lie several Å from it.", "HISS": 3.14, "TASK": 1.68, "r²SCAN": 1.66}, {"member": "in charge 0, 0.1 Å into the orthorhombic Hf₀.₅Zr₀.₅O₂ from interface 1, orthorhombic Hf₀.₅Zr₀.₅O₂(100) under amorphous SiO₂; in charge −1, 0.5 Å into the orthorhombic Hf₀.₅Zr₀.₅O₂ from interface 1, orthorhombic Hf₀.₅Zr₀.₅O₂(100) under amorphous SiO₂ (started beside O121)", "note": "In HSE06 these two charges are never the lowest together. In charge 0 the atoms ended in different forms in HSE06 and r²SCAN, so part of their difference is one of structure. In HSE06's charge +1 and 0 the added atom has displaced one of the stack's own, which leaves O121 as the interstitial. In HSE06's charge −1 and −2 the added atom has pushed one of the stack's own over 2 Å away. The place given is the added atom's, and the trap may lie several Å from it.", "HSE06": 2.71, "HISS": 3.32, "TASK": 1.71, "r²SCAN": 1.72}, {"member": "in charge 0, 0.2 Å into the orthorhombic Hf₀.₅Zr₀.₅O₂ from interface 1, orthorhombic Hf₀.₅Zr₀.₅O₂(100) under amorphous SiO₂; in charge −1, 0.4 Å into the amorphous SiO₂ from interface 1, orthorhombic Hf₀.₅Zr₀.₅O₂(100) under amorphous SiO₂ (started beside O98)", "note": "In HSE06 these two charges are never the lowest together. In HSE06's charge +1, 0, −1 and −2 the added atom has displaced one of the stack's own, which leaves O243 or O98 as the interstitial. ", "HSE06": 2.76, "HISS": 3.37, "TASK": 1.75, "r²SCAN": 1.77}, {"member": "in charge 0, 1.3 Å into the amorphous SiO₂ from interface 1, orthorhombic Hf₀.₅Zr₀.₅O₂(100) under amorphous SiO₂; in charge −1, 0.4 Å into the amorphous SiO₂ from interface 1, orthorhombic Hf₀.₅Zr₀.₅O₂(100) under amorphous SiO₂ (started beside O254)", "note": "In HSE06 these two charges are never the lowest together.", "HSE06": 2.82, "HISS": 3.47, "TASK": 1.73, "r²SCAN": 1.76}, {"member": "in charge 0, 1.2 Å into the amorphous SiO₂ from interface 1, orthorhombic Hf₀.₅Zr₀.₅O₂(100) under amorphous SiO₂; in charge −1, 2.2 Å into the amorphous SiO₂ from interface 1, orthorhombic Hf₀.₅Zr₀.₅O₂(100) under amorphous SiO₂ (started beside O145)", "note": "In HSE06 these two charges are never the lowest together. In HSE06 these atoms have left their sites in the clean stack, by up to 2.3 Å: in charge +2, O147, Si187 and O199; in charge +1, O147. The energies and levels of such a charge include that rearrangement. In charge −1 and −2 the atoms ended in different forms in HSE06 and r²SCAN, so part of their difference is one of structure. In HSE06's charge +2 and +1 the added atom has pushed one of the stack's own over 2 Å away. The place given is the added atom's, and the trap may lie several Å from it. In HSE06's charge −2 the atoms that have moved or rebonded reach nearly or right across the cell, so that form may need its own periodic images. ", "HSE06": 2.74, "TASK": 1.83, "r²SCAN": 1.74}, {"member": "in charge 0, 4.8 Å into the amorphous SiO₂ from interface 1, orthorhombic Hf₀.₅Zr₀.₅O₂(100) under amorphous SiO₂; in charge −1, 5.4 Å into the amorphous SiO₂ from interface 2, orthorhombic Hf₀.₅Zr₀.₅O₂(100) over amorphous SiO₂ (started beside O149)", "note": "In HSE06 these two charges are never the lowest together. Its own record counts from the other face of orthorhombic Hf₀.₅Zr₀.₅O₂, whose edge differs by +0.19 eV in HSE06. In HSE06's charge 0 the added atom has displaced one of the stack's own, which leaves O224 as the interstitial. In HSE06's charge −1 and −2 the added atom has pushed one of the stack's own over 2 Å away. The place given is the added atom's, and the trap may lie several Å from it.", "HSE06": 3.54, "HISS": 4.29, "TASK": 2.33, "r²SCAN": 2.51}]}, {"quantity": "the level 0/−2, in eV over the valence edge of orthorhombic Hf₀.₅Zr₀.₅O₂", "methods_and_checks": ["Plane-wave PAW DFT, with waves that fade out about a cutoff of 510 eV and end at 561, the one k-point (¼, ¼, ¼) and 0.01 eV of Gaussian smearing. The meta-GGA r²SCAN and the screened hybrid HSE06 each relaxed all the atoms, at a fixed lattice. Each cell is a periodic stack of 200 to 350 atoms or so, and a charge's images are corrected for in a model of layered dielectrics. Each charge has the lowest form that a search found near that site with the charge kept at the defect. Where a level lies outside the stack's gap, one of its charges is only metastable, and may lie several eV over a form that gives its carrier to the bands. A layer's band edges are calculated apart, in the same functional on a k-mesh, and lined up by the potential at its inner atoms. They are the bulk material's, and lack a thin layer's confinement, though a monolayer's are those of the lone sheet. A crystal's have r²SCAN's shift from spin–orbit coupling, which nothing else has, and a glass's lie in the tails of its bands. Against 10 measured levels of dangling bonds at Si and SiC under SiO₂, HSE06 was 0.58 eV off on average (28% of the gap). That failed our check, as it did no better between like cases than predicting no change. On Si its +1/0 levels were on average 0.31 eV too low (28%), and its 0/−1 levels 0.13 eV too high (12%). On SiC those of a C adatom over a second-layer C, which may not be the measured centre, were 2.01 eV too high (62%). Against 46 measured levels of main-group defects in bulk crystals, placed in the middle of such stacks' channels, HSE06 gave a value for 43, and was 0.13 eV off on average (7% of the gap). That missed our marks, but beat predicting no change between like cases. Against 24 measured levels of transition metals placed likewise, HSE06 was 0.18 eV off on average (13% of the gap). That passed our check. Against 9 measured levels in insulators, which are less surely assigned, HSE06 gave a value for 7, and was 0.54 eV off on average (8% of the insulator's calculated gap), mostly too low. That missed our marks, but beat predicting no change between like cases. Against 36 measured valence offsets at insulators, HSE06 was 0.73 eV off on average (36% of their size), mostly too low. That missed our marks, but beat predicting no change between like cases. HSE06's isotropic hyperfine couplings were a median of 22% from 9 measured ones. That missed our marks, but beat predicting no change between like cases."], "members": [{"member": "in charge 0, 5.6 Å into the orthorhombic Hf₀.₅Zr₀.₅O₂ from interface 2, orthorhombic Hf₀.₅Zr₀.₅O₂(100) over amorphous SiO₂; in charge −2, 5.9 Å into the orthorhombic Hf₀.₅Zr₀.₅O₂ from interface 2, orthorhombic Hf₀.₅Zr₀.₅O₂(100) over amorphous SiO₂ (started beside O57)", "HSE06": 2.32, "HISS": 2.91, "TASK": 1.56, "r²SCAN": 1.49}, {"member": "in charge 0, 0.4 Å into the orthorhombic Hf₀.₅Zr₀.₅O₂ from interface 1, orthorhombic Hf₀.₅Zr₀.₅O₂(100) under amorphous SiO₂; in charge −2, 0.4 Å into the orthorhombic Hf₀.₅Zr₀.₅O₂ from interface 1, orthorhombic Hf₀.₅Zr₀.₅O₂(100) under amorphous SiO₂ (started beside O233)", "note": "In HSE06's charge 0, −1 and −2 the added atom has pushed one of the stack's own over 2 Å away. The place given is the added atom's, and the trap may lie several Å from it.", "HSE06": 2.06, "HISS": 2.66, "TASK": 1.14, "r²SCAN": 1.25}, {"member": "in charge 0, 0.1 Å into the orthorhombic Hf₀.₅Zr₀.₅O₂ from interface 1, orthorhombic Hf₀.₅Zr₀.₅O₂(100) under amorphous SiO₂; in charge −2, 0.4 Å into the orthorhombic Hf₀.₅Zr₀.₅O₂ from interface 1, orthorhombic Hf₀.₅Zr₀.₅O₂(100) under amorphous SiO₂ (started beside O121)", "note": "In charge 0 the atoms ended in different forms in HSE06 and r²SCAN, so part of their difference is one of structure. In HSE06's charge +1 and 0 the added atom has displaced one of the stack's own, which leaves O121 as the interstitial. In HSE06's charge −1 and −2 the added atom has pushed one of the stack's own over 2 Å away. The place given is the added atom's, and the trap may lie several Å from it.", "HSE06": 2.12, "HISS": 2.74, "TASK": 1.14, "r²SCAN": 1.27}, {"member": "in charge 0, 0.2 Å into the orthorhombic Hf₀.₅Zr₀.₅O₂ from interface 1, orthorhombic Hf₀.₅Zr₀.₅O₂(100) under amorphous SiO₂; in charge −2, 0.5 Å into the amorphous SiO₂ from interface 1, orthorhombic Hf₀.₅Zr₀.₅O₂(100) under amorphous SiO₂ (started beside O98)", "note": "In HSE06's charge +1, 0, −1 and −2 the added atom has displaced one of the stack's own, which leaves O243 or O98 as the interstitial. ", "HSE06": 1.98, "TASK": 1.04, "r²SCAN": 1.14}, {"member": "in charge 0, 1.3 Å into the amorphous SiO₂ from interface 1, orthorhombic Hf₀.₅Zr₀.₅O₂(100) under amorphous SiO₂; in charge −2, 0.6 Å into the amorphous SiO₂ from interface 1, orthorhombic Hf₀.₅Zr₀.₅O₂(100) under amorphous SiO₂ (started beside O254)", "HSE06": 2.19, "HISS": 2.82, "TASK": 1.16, "r²SCAN": 1.3}, {"member": "in charge 0, 1.2 Å into the amorphous SiO₂ from interface 1, orthorhombic Hf₀.₅Zr₀.₅O₂(100) under amorphous SiO₂; in charge −2, 1.1 Å into the amorphous SiO₂ from interface 1, orthorhombic Hf₀.₅Zr₀.₅O₂(100) under amorphous SiO₂ (started beside O145)", "note": "In HSE06 these atoms have left their sites in the clean stack, by up to 2.3 Å: in charge +2, O147, Si187 and O199; in charge +1, O147. The energies and levels of such a charge include that rearrangement. In charge −1 and −2 the atoms ended in different forms in HSE06 and r²SCAN, so part of their difference is one of structure. In HSE06's charge +2 and +1 the added atom has pushed one of the stack's own over 2 Å away. The place given is the added atom's, and the trap may lie several Å from it. In HSE06's charge −2 the atoms that have moved or rebonded reach nearly or right across the cell, so that form may need its own periodic images. ", "HSE06": 2.35, "HISS": 2.94, "TASK": 1.79, "r²SCAN": 1.51}, {"member": "in charge 0, 4.8 Å into the amorphous SiO₂ from interface 1, orthorhombic Hf₀.₅Zr₀.₅O₂(100) under amorphous SiO₂; in charge −2, 5.3 Å into the amorphous SiO₂ from interface 2, orthorhombic Hf₀.₅Zr₀.₅O₂(100) over amorphous SiO₂ (started beside O149)", "note": "Its own record counts from the other face of orthorhombic Hf₀.₅Zr₀.₅O₂, whose edge differs by +0.19 eV in HSE06. In HSE06's charge 0 the added atom has displaced one of the stack's own, which leaves O224 as the interstitial. In HSE06's charge −1 and −2 the added atom has pushed one of the stack's own over 2 Å away. The place given is the added atom's, and the trap may lie several Å from it.", "HSE06": 3.4, "HISS": 4.11, "TASK": 2.46, "r²SCAN": 2.54}]}, {"quantity": "the formation energy of charge −1, in eV, with atoms exchanged with their elements and the Fermi level at the valence edge of orthorhombic Hf₀.₅Zr₀.₅O₂", "methods_and_checks": ["Plane-wave PAW DFT, with waves that fade out about a cutoff of 510 eV and end at 561, the one k-point (¼, ¼, ¼) and 0.01 eV of Gaussian smearing. The meta-GGA r²SCAN and the screened hybrid HSE06 each relaxed all the atoms, at a fixed lattice. Each cell is a periodic stack of 200 to 350 atoms or so, and a charge's images are corrected for in a model of layered dielectrics. Each charge has the lowest form that a search found near that site with the charge kept at the defect. Where a level lies outside the stack's gap, one of its charges is only metastable, and may lie several eV over a form that gives its carrier to the bands. A layer's band edges are calculated apart, in the same functional on a k-mesh, and lined up by the potential at its inner atoms. They are the bulk material's, and lack a thin layer's confinement, though a monolayer's are those of the lone sheet. A crystal's have r²SCAN's shift from spin–orbit coupling, which nothing else has, and a glass's lie in the tails of its bands. Against 10 measured levels of dangling bonds at Si and SiC under SiO₂, HSE06 was 0.58 eV off on average (28% of the gap). That failed our check, as it did no better between like cases than predicting no change. On Si its +1/0 levels were on average 0.31 eV too low (28%), and its 0/−1 levels 0.13 eV too high (12%). On SiC those of a C adatom over a second-layer C, which may not be the measured centre, were 2.01 eV too high (62%). Against 46 measured levels of main-group defects in bulk crystals, placed in the middle of such stacks' channels, HSE06 gave a value for 43, and was 0.13 eV off on average (7% of the gap). That missed our marks, but beat predicting no change between like cases. Against 24 measured levels of transition metals placed likewise, HSE06 was 0.18 eV off on average (13% of the gap). That passed our check. Against 9 measured levels in insulators, which are less surely assigned, HSE06 gave a value for 7, and was 0.54 eV off on average (8% of the insulator's calculated gap), mostly too low. That missed our marks, but beat predicting no change between like cases. Against 36 measured valence offsets at insulators, HSE06 was 0.73 eV off on average (36% of their size), mostly too low. That missed our marks, but beat predicting no change between like cases. HSE06's isotropic hyperfine couplings were a median of 22% from 9 measured ones. That missed our marks, but beat predicting no change between like cases."], "members": [{"member": "5.8 Å into the orthorhombic Hf₀.₅Zr₀.₅O₂ from interface 2, orthorhombic Hf₀.₅Zr₀.₅O₂(100) over amorphous SiO₂ (started beside O57)", "HSE06": 4.48, "HISS": 5.16}, {"member": "0.5 Å into the orthorhombic Hf₀.₅Zr₀.₅O₂ from interface 1, orthorhombic Hf₀.₅Zr₀.₅O₂(100) under amorphous SiO₂ (started beside O121)", "note": "In charge 0 the atoms ended in different forms in HSE06 and r²SCAN, so part of their difference is one of structure. In HSE06's charge +1 and 0 the added atom has displaced one of the stack's own, which leaves O121 as the interstitial. In HSE06's charge −1 and −2 the added atom has pushed one of the stack's own over 2 Å away. The place given is the added atom's, and the trap may lie several Å from it.", "HSE06": 3.72, "HISS": 4.28}, {"member": "0.5 Å into the orthorhombic Hf₀.₅Zr₀.₅O₂ from interface 1, orthorhombic Hf₀.₅Zr₀.₅O₂(100) under amorphous SiO₂ (started beside O233)", "note": "In HSE06's charge 0, −1 and −2 the added atom has pushed one of the stack's own over 2 Å away. The place given is the added atom's, and the trap may lie several Å from it.", "HSE06": 3.75, "HISS": 4.31, "r²SCAN": 2.63}, {"member": "0.4 Å into the amorphous SiO₂ from interface 1, orthorhombic Hf₀.₅Zr₀.₅O₂(100) under amorphous SiO₂ (started beside O254)", "HSE06": 3.75, "HISS": 4.31, "r²SCAN": 2.63}, {"member": "0.4 Å into the amorphous SiO₂ from interface 1, orthorhombic Hf₀.₅Zr₀.₅O₂(100) under amorphous SiO₂ (started beside O98)", "note": "In HSE06's charge +1, 0, −1 and −2 the added atom has displaced one of the stack's own, which leaves O243 or O98 as the interstitial. ", "HSE06": 3.8, "HISS": 4.4, "r²SCAN": 2.64}, {"member": "2.2 Å into the amorphous SiO₂ from interface 1, orthorhombic Hf₀.₅Zr₀.₅O₂(100) under amorphous SiO₂ (started beside O145)", "note": "In HSE06 these atoms have left their sites in the clean stack, by up to 2.3 Å: in charge +2, O147, Si187 and O199; in charge +1, O147. The energies and levels of such a charge include that rearrangement. In charge −1 and −2 the atoms ended in different forms in HSE06 and r²SCAN, so part of their difference is one of structure. In HSE06's charge +2 and +1 the added atom has pushed one of the stack's own over 2 Å away. The place given is the added atom's, and the trap may lie several Å from it. In HSE06's charge −2 the atoms that have moved or rebonded reach nearly or right across the cell, so that form may need its own periodic images. ", "HSE06": 3.69, "HISS": 4.21}, {"member": "5.4 Å into the amorphous SiO₂ from interface 2, orthorhombic Hf₀.₅Zr₀.₅O₂(100) over amorphous SiO₂ (started beside O149)", "note": "Its own record counts from the other face of orthorhombic Hf₀.₅Zr₀.₅O₂, whose edge differs by +0.19 eV in HSE06. In HSE06's charge 0 the added atom has displaced one of the stack's own, which leaves O224 as the interstitial. In HSE06's charge −1 and −2 the added atom has pushed one of the stack's own over 2 Å away. The place given is the added atom's, and the trap may lie several Å from it.", "HSE06": 5.38, "HISS": 6.15, "r²SCAN": 4.29}]}, {"quantity": "the level −1/−2, in eV over the valence edge of orthorhombic Hf₀.₅Zr₀.₅O₂", "methods_and_checks": ["Plane-wave PAW DFT, with waves that fade out about a cutoff of 510 eV and end at 561, the one k-point (¼, ¼, ¼) and 0.01 eV of Gaussian smearing. The meta-GGA r²SCAN and the screened hybrid HSE06 each relaxed all the atoms, at a fixed lattice. Each cell is a periodic stack of 200 to 350 atoms or so, and a charge's images are corrected for in a model of layered dielectrics. Each charge has the lowest form that a search found near that site with the charge kept at the defect. Where a level lies outside the stack's gap, one of its charges is only metastable, and may lie several eV over a form that gives its carrier to the bands. A layer's band edges are calculated apart, in the same functional on a k-mesh, and lined up by the potential at its inner atoms. They are the bulk material's, and lack a thin layer's confinement, though a monolayer's are those of the lone sheet. A crystal's have r²SCAN's shift from spin–orbit coupling, which nothing else has, and a glass's lie in the tails of its bands. Against 10 measured levels of dangling bonds at Si and SiC under SiO₂, HSE06 was 0.58 eV off on average (28% of the gap). That failed our check, as it did no better between like cases than predicting no change. On Si its +1/0 levels were on average 0.31 eV too low (28%), and its 0/−1 levels 0.13 eV too high (12%). On SiC those of a C adatom over a second-layer C, which may not be the measured centre, were 2.01 eV too high (62%). Against 46 measured levels of main-group defects in bulk crystals, placed in the middle of such stacks' channels, HSE06 gave a value for 43, and was 0.13 eV off on average (7% of the gap). That missed our marks, but beat predicting no change between like cases. Against 24 measured levels of transition metals placed likewise, HSE06 was 0.18 eV off on average (13% of the gap). That passed our check. Against 9 measured levels in insulators, which are less surely assigned, HSE06 gave a value for 7, and was 0.54 eV off on average (8% of the insulator's calculated gap), mostly too low. That missed our marks, but beat predicting no change between like cases. Against 36 measured valence offsets at insulators, HSE06 was 0.73 eV off on average (36% of their size), mostly too low. That missed our marks, but beat predicting no change between like cases. HSE06's isotropic hyperfine couplings were a median of 22% from 9 measured ones. That missed our marks, but beat predicting no change between like cases."], "members": [{"member": "in charge −1, 5.8 Å into the orthorhombic Hf₀.₅Zr₀.₅O₂ from interface 2, orthorhombic Hf₀.₅Zr₀.₅O₂(100) over amorphous SiO₂; in charge −2, 5.9 Å into the orthorhombic Hf₀.₅Zr₀.₅O₂ from interface 2, orthorhombic Hf₀.₅Zr₀.₅O₂(100) over amorphous SiO₂ (started beside O57)", "note": "In HSE06 these two charges are never the lowest together.", "HSE06": 1.76, "HISS": 2.26, "TASK": 1.12, "r²SCAN": 1.12}, {"member": "in charge −1, 0.5 Å into the orthorhombic Hf₀.₅Zr₀.₅O₂ from interface 1, orthorhombic Hf₀.₅Zr₀.₅O₂(100) under amorphous SiO₂; in charge −2, 0.4 Å into the orthorhombic Hf₀.₅Zr₀.₅O₂ from interface 1, orthorhombic Hf₀.₅Zr₀.₅O₂(100) under amorphous SiO₂ (started beside O233)", "note": "In HSE06 these two charges are never the lowest together. In HSE06's charge 0, −1 and −2 the added atom has pushed one of the stack's own over 2 Å away. The place given is the added atom's, and the trap may lie several Å from it.", "HSE06": 1.55, "HISS": 2.18, "TASK": 0.6, "r²SCAN": 0.84}, {"member": "in charge −1, 0.5 Å into the orthorhombic Hf₀.₅Zr₀.₅O₂ from interface 1, orthorhombic Hf₀.₅Zr₀.₅O₂(100) under amorphous SiO₂; in charge −2, 0.4 Å into the orthorhombic Hf₀.₅Zr₀.₅O₂ from interface 1, orthorhombic Hf₀.₅Zr₀.₅O₂(100) under amorphous SiO₂ (started beside O121)", "note": "In HSE06 these two charges are never the lowest together. In charge 0 the atoms ended in different forms in HSE06 and r²SCAN, so part of their difference is one of structure. In HSE06's charge +1 and 0 the added atom has displaced one of the stack's own, which leaves O121 as the interstitial. In HSE06's charge −1 and −2 the added atom has pushed one of the stack's own over 2 Å away. The place given is the added atom's, and the trap may lie several Å from it.", "HSE06": 1.53, "HISS": 2.15, "TASK": 0.57}, {"member": "in charge −1, 0.4 Å into the amorphous SiO₂ from interface 1, orthorhombic Hf₀.₅Zr₀.₅O₂(100) under amorphous SiO₂; in charge −2, 0.5 Å into the amorphous SiO₂ from interface 1, orthorhombic Hf₀.₅Zr₀.₅O₂(100) under amorphous SiO₂ (started beside O98)", "note": "In HSE06 these two charges are never the lowest together. In HSE06's charge +1, 0, −1 and −2 the added atom has displaced one of the stack's own, which leaves O243 or O98 as the interstitial. ", "HSE06": 1.2, "HISS": 1.77, "TASK": 0.34, "r²SCAN": 0.51}, {"member": "in charge −1, 0.4 Å into the amorphous SiO₂ from interface 1, orthorhombic Hf₀.₅Zr₀.₅O₂(100) under amorphous SiO₂; in charge −2, 0.6 Å into the amorphous SiO₂ from interface 1, orthorhombic Hf₀.₅Zr₀.₅O₂(100) under amorphous SiO₂ (started beside O254)", "note": "In HSE06 these two charges are never the lowest together.", "HSE06": 1.55, "HISS": 2.18, "TASK": 0.59, "r²SCAN": 0.83}, {"member": "in charge −1, 2.2 Å into the amorphous SiO₂ from interface 1, orthorhombic Hf₀.₅Zr₀.₅O₂(100) under amorphous SiO₂; in charge −2, 1.1 Å into the amorphous SiO₂ from interface 1, orthorhombic Hf₀.₅Zr₀.₅O₂(100) under amorphous SiO₂ (started beside O145)", "note": "In HSE06 these two charges are never the lowest together. In HSE06 these atoms have left their sites in the clean stack, by up to 2.3 Å: in charge +2, O147, Si187 and O199; in charge +1, O147. The energies and levels of such a charge include that rearrangement. In charge −1 and −2 the atoms ended in different forms in HSE06 and r²SCAN, so part of their difference is one of structure. In HSE06's charge +2 and +1 the added atom has pushed one of the stack's own over 2 Å away. The place given is the added atom's, and the trap may lie several Å from it. In HSE06's charge −2 the atoms that have moved or rebonded reach nearly or right across the cell, so that form may need its own periodic images. ", "HSE06": 1.96, "TASK": 1.75, "r²SCAN": 1.28}, {"member": "in charge −1, 5.4 Å into the amorphous SiO₂ from interface 2, orthorhombic Hf₀.₅Zr₀.₅O₂(100) over amorphous SiO₂; in charge −2, 5.3 Å into the amorphous SiO₂ from interface 2, orthorhombic Hf₀.₅Zr₀.₅O₂(100) over amorphous SiO₂ (started beside O149)", "note": "In HSE06 these two charges are never the lowest together. Its own record counts from the other face of orthorhombic Hf₀.₅Zr₀.₅O₂, whose edge differs by +0.19 eV in HSE06. In HSE06's charge 0 the added atom has displaced one of the stack's own, which leaves O224 as the interstitial. In HSE06's charge −1 and −2 the added atom has pushed one of the stack's own over 2 Å away. The place given is the added atom's, and the trap may lie several Å from it."}]}, {"quantity": "the formation energy of charge −2, in eV, with atoms exchanged with their elements and the Fermi level at the valence edge of orthorhombic Hf₀.₅Zr₀.₅O₂", "methods_and_checks": ["Plane-wave PAW DFT, with waves that fade out about a cutoff of 510 eV and end at 561, the one k-point (¼, ¼, ¼) and 0.01 eV of Gaussian smearing. The meta-GGA r²SCAN and the screened hybrid HSE06 each relaxed all the atoms, at a fixed lattice. Each cell is a periodic stack of 200 to 350 atoms or so, and a charge's images are corrected for in a model of layered dielectrics. Each charge has the lowest form that a search found near that site with the charge kept at the defect. Where a level lies outside the stack's gap, one of its charges is only metastable, and may lie several eV over a form that gives its carrier to the bands. A layer's band edges are calculated apart, in the same functional on a k-mesh, and lined up by the potential at its inner atoms. They are the bulk material's, and lack a thin layer's confinement, though a monolayer's are those of the lone sheet. A crystal's have r²SCAN's shift from spin–orbit coupling, which nothing else has, and a glass's lie in the tails of its bands. Against 10 measured levels of dangling bonds at Si and SiC under SiO₂, HSE06 was 0.58 eV off on average (28% of the gap). That failed our check, as it did no better between like cases than predicting no change. On Si its +1/0 levels were on average 0.31 eV too low (28%), and its 0/−1 levels 0.13 eV too high (12%). On SiC those of a C adatom over a second-layer C, which may not be the measured centre, were 2.01 eV too high (62%). Against 46 measured levels of main-group defects in bulk crystals, placed in the middle of such stacks' channels, HSE06 gave a value for 43, and was 0.13 eV off on average (7% of the gap). That missed our marks, but beat predicting no change between like cases. Against 24 measured levels of transition metals placed likewise, HSE06 was 0.18 eV off on average (13% of the gap). That passed our check. Against 9 measured levels in insulators, which are less surely assigned, HSE06 gave a value for 7, and was 0.54 eV off on average (8% of the insulator's calculated gap), mostly too low. That missed our marks, but beat predicting no change between like cases. Against 36 measured valence offsets at insulators, HSE06 was 0.73 eV off on average (36% of their size), mostly too low. That missed our marks, but beat predicting no change between like cases. HSE06's isotropic hyperfine couplings were a median of 22% from 9 measured ones. That missed our marks, but beat predicting no change between like cases."], "members": [{"member": "5.9 Å into the orthorhombic Hf₀.₅Zr₀.₅O₂ from interface 2, orthorhombic Hf₀.₅Zr₀.₅O₂(100) over amorphous SiO₂ (started beside O57)", "HSE06": 6.24, "HISS": 7.42, "r²SCAN": 4.39}, {"member": "0.4 Å into the orthorhombic Hf₀.₅Zr₀.₅O₂ from interface 1, orthorhombic Hf₀.₅Zr₀.₅O₂(100) under amorphous SiO₂ (started beside O233)", "note": "In HSE06's charge 0, −1 and −2 the added atom has pushed one of the stack's own over 2 Å away. The place given is the added atom's, and the trap may lie several Å from it.", "HSE06": 5.3, "HISS": 6.49, "r²SCAN": 3.47}, {"member": "0.4 Å into the orthorhombic Hf₀.₅Zr₀.₅O₂ from interface 1, orthorhombic Hf₀.₅Zr₀.₅O₂(100) under amorphous SiO₂ (started beside O121)", "note": "In charge 0 the atoms ended in different forms in HSE06 and r²SCAN, so part of their difference is one of structure. In HSE06's charge +1 and 0 the added atom has displaced one of the stack's own, which leaves O121 as the interstitial. In HSE06's charge −1 and −2 the added atom has pushed one of the stack's own over 2 Å away. The place given is the added atom's, and the trap may lie several Å from it.", "HSE06": 5.25, "HISS": 6.44, "r²SCAN": 3.41}, {"member": "0.5 Å into the amorphous SiO₂ from interface 1, orthorhombic Hf₀.₅Zr₀.₅O₂(100) under amorphous SiO₂ (started beside O98)", "note": "In HSE06's charge +1, 0, −1 and −2 the added atom has displaced one of the stack's own, which leaves O243 or O98 as the interstitial. ", "HSE06": 5.0, "HISS": 6.16, "r²SCAN": 3.16}, {"member": "0.6 Å into the amorphous SiO₂ from interface 1, orthorhombic Hf₀.₅Zr₀.₅O₂(100) under amorphous SiO₂ (started beside O254)", "HSE06": 5.3, "HISS": 6.48, "r²SCAN": 3.47}, {"member": "1.1 Å into the amorphous SiO₂ from interface 1, orthorhombic Hf₀.₅Zr₀.₅O₂(100) under amorphous SiO₂ (started beside O145)", "note": "In HSE06 these atoms have left their sites in the clean stack, by up to 2.3 Å: in charge +2, O147, Si187 and O199; in charge +1, O147. The energies and levels of such a charge include that rearrangement. In charge −1 and −2 the atoms ended in different forms in HSE06 and r²SCAN, so part of their difference is one of structure. In HSE06's charge +2 and +1 the added atom has pushed one of the stack's own over 2 Å away. The place given is the added atom's, and the trap may lie several Å from it. In HSE06's charge −2 the atoms that have moved or rebonded reach nearly or right across the cell, so that form may need its own periodic images. ", "HSE06": 5.65, "HISS": 6.81, "r²SCAN": 3.88}, {"member": "5.3 Å into the amorphous SiO₂ from interface 2, orthorhombic Hf₀.₅Zr₀.₅O₂(100) over amorphous SiO₂ (started beside O149)", "note": "Its own record counts from the other face of orthorhombic Hf₀.₅Zr₀.₅O₂, whose edge differs by +0.19 eV in HSE06. In HSE06's charge 0 the added atom has displaced one of the stack's own, which leaves O224 as the interstitial. In HSE06's charge −1 and −2 the added atom has pushed one of the stack's own over 2 Å away. The place given is the added atom's, and the trap may lie several Å from it.", "HISS": 10.09}]}, {"quantity": "the level +1/0, in eV over the valence edge of orthorhombic Hf₀.₅Zr₀.₅O₂", "methods_and_checks": ["Plane-wave PAW DFT, with waves that fade out about a cutoff of 510 eV and end at 561, the one k-point (¼, ¼, ¼) and 0.01 eV of Gaussian smearing. The meta-GGA r²SCAN and the screened hybrid HSE06 each relaxed all the atoms, at a fixed lattice. Each cell is a periodic stack of 200 to 350 atoms or so, and a charge's images are corrected for in a model of layered dielectrics. Each charge has the lowest form that a search found near that site with the charge kept at the defect. Where a level lies outside the stack's gap, one of its charges is only metastable, and may lie several eV over a form that gives its carrier to the bands. A layer's band edges are calculated apart, in the same functional on a k-mesh, and lined up by the potential at its inner atoms. They are the bulk material's, and lack a thin layer's confinement, though a monolayer's are those of the lone sheet. A crystal's have r²SCAN's shift from spin–orbit coupling, which nothing else has, and a glass's lie in the tails of its bands. Against 10 measured levels of dangling bonds at Si and SiC under SiO₂, HSE06 was 0.58 eV off on average (28% of the gap). That failed our check, as it did no better between like cases than predicting no change. On Si its +1/0 levels were on average 0.31 eV too low (28%), and its 0/−1 levels 0.13 eV too high (12%). On SiC those of a C adatom over a second-layer C, which may not be the measured centre, were 2.01 eV too high (62%). Against 46 measured levels of main-group defects in bulk crystals, placed in the middle of such stacks' channels, HSE06 gave a value for 43, and was 0.13 eV off on average (7% of the gap). That missed our marks, but beat predicting no change between like cases. Against 24 measured levels of transition metals placed likewise, HSE06 was 0.18 eV off on average (13% of the gap). That passed our check. Against 9 measured levels in insulators, which are less surely assigned, HSE06 gave a value for 7, and was 0.54 eV off on average (8% of the insulator's calculated gap), mostly too low. That missed our marks, but beat predicting no change between like cases. Against 36 measured valence offsets at insulators, HSE06 was 0.73 eV off on average (36% of their size), mostly too low. That missed our marks, but beat predicting no change between like cases. HSE06's isotropic hyperfine couplings were a median of 22% from 9 measured ones. That missed our marks, but beat predicting no change between like cases."], "members": [{"member": "in charge +1, 0.5 Å into the amorphous SiO₂ from interface 1, orthorhombic Hf₀.₅Zr₀.₅O₂(100) under amorphous SiO₂; in charge 0, 0.2 Å into the orthorhombic Hf₀.₅Zr₀.₅O₂ from interface 1, orthorhombic Hf₀.₅Zr₀.₅O₂(100) under amorphous SiO₂ (started beside O98)", "note": "In HSE06's charge +1, 0, −1 and −2 the added atom has displaced one of the stack's own, which leaves O243 or O98 as the interstitial. ", "HSE06": 1.8, "HISS": 2.41, "TASK": 1.3, "r²SCAN": 0.97}, {"member": "in charge +1, 0.5 Å into the amorphous SiO₂ from interface 1, orthorhombic Hf₀.₅Zr₀.₅O₂(100) under amorphous SiO₂; in charge 0, 0.1 Å into the orthorhombic Hf₀.₅Zr₀.₅O₂ from interface 1, orthorhombic Hf₀.₅Zr₀.₅O₂(100) under amorphous SiO₂ (started beside O121)", "note": "In charge 0 the atoms ended in different forms in HSE06 and r²SCAN, so part of their difference is one of structure. In HSE06's charge +1 and 0 the added atom has displaced one of the stack's own, which leaves O121 as the interstitial. In HSE06's charge −1 and −2 the added atom has pushed one of the stack's own over 2 Å away. The place given is the added atom's, and the trap may lie several Å from it.", "HSE06": 1.77, "HISS": 2.35, "r²SCAN": 0.97}, {"member": "in charge +1, 1.6 Å into the amorphous SiO₂ from interface 1, orthorhombic Hf₀.₅Zr₀.₅O₂(100) under amorphous SiO₂; in charge 0, 0.4 Å into the orthorhombic Hf₀.₅Zr₀.₅O₂ from interface 1, orthorhombic Hf₀.₅Zr₀.₅O₂(100) under amorphous SiO₂ (started beside O233)", "note": "In HSE06's charge 0, −1 and −2 the added atom has pushed one of the stack's own over 2 Å away. The place given is the added atom's, and the trap may lie several Å from it.", "HSE06": 1.4, "HISS": 1.98, "r²SCAN": 0.45}, {"member": "in charge +1, 3.4 Å into the amorphous SiO₂ from interface 1, orthorhombic Hf₀.₅Zr₀.₅O₂(100) under amorphous SiO₂; in charge 0, 1.2 Å into the amorphous SiO₂ from interface 1, orthorhombic Hf₀.₅Zr₀.₅O₂(100) under amorphous SiO₂ (started beside O145)", "note": "In HSE06 these atoms have left their sites in the clean stack, by up to 2.3 Å: in charge +2, O147, Si187 and O199; in charge +1, O147. The energies and levels of such a charge include that rearrangement. In charge −1 and −2 the atoms ended in different forms in HSE06 and r²SCAN, so part of their difference is one of structure. In HSE06's charge +2 and +1 the added atom has pushed one of the stack's own over 2 Å away. The place given is the added atom's, and the trap may lie several Å from it. In HSE06's charge −2 the atoms that have moved or rebonded reach nearly or right across the cell, so that form may need its own periodic images. ", "HSE06": 1.79, "HISS": 2.32, "TASK": 1.6, "r²SCAN": 0.95}]}, {"quantity": "the formation energy of charge +2, in eV, with atoms exchanged with their elements and the Fermi level at the valence edge of orthorhombic Hf₀.₅Zr₀.₅O₂", "methods_and_checks": ["Plane-wave PAW DFT, with waves that fade out about a cutoff of 510 eV and end at 561, the one k-point (¼, ¼, ¼) and 0.01 eV of Gaussian smearing. The meta-GGA r²SCAN and the screened hybrid HSE06 each relaxed all the atoms, at a fixed lattice. Each cell is a periodic stack of 200 to 350 atoms or so, and a charge's images are corrected for in a model of layered dielectrics. Each charge has the lowest form that a search found near that site with the charge kept at the defect. Where a level lies outside the stack's gap, one of its charges is only metastable, and may lie several eV over a form that gives its carrier to the bands. A layer's band edges are calculated apart, in the same functional on a k-mesh, and lined up by the potential at its inner atoms. They are the bulk material's, and lack a thin layer's confinement, though a monolayer's are those of the lone sheet. A crystal's have r²SCAN's shift from spin–orbit coupling, which nothing else has, and a glass's lie in the tails of its bands. Against 10 measured levels of dangling bonds at Si and SiC under SiO₂, HSE06 was 0.58 eV off on average (28% of the gap). That failed our check, as it did no better between like cases than predicting no change. On Si its +1/0 levels were on average 0.31 eV too low (28%), and its 0/−1 levels 0.13 eV too high (12%). On SiC those of a C adatom over a second-layer C, which may not be the measured centre, were 2.01 eV too high (62%). Against 46 measured levels of main-group defects in bulk crystals, placed in the middle of such stacks' channels, HSE06 gave a value for 43, and was 0.13 eV off on average (7% of the gap). That missed our marks, but beat predicting no change between like cases. Against 24 measured levels of transition metals placed likewise, HSE06 was 0.18 eV off on average (13% of the gap). That passed our check. Against 9 measured levels in insulators, which are less surely assigned, HSE06 gave a value for 7, and was 0.54 eV off on average (8% of the insulator's calculated gap), mostly too low. That missed our marks, but beat predicting no change between like cases. Against 36 measured valence offsets at insulators, HSE06 was 0.73 eV off on average (36% of their size), mostly too low. That missed our marks, but beat predicting no change between like cases. HSE06's isotropic hyperfine couplings were a median of 22% from 9 measured ones. That missed our marks, but beat predicting no change between like cases."], "members": [{"member": "0.4 Å into the amorphous SiO₂ from interface 1, orthorhombic Hf₀.₅Zr₀.₅O₂(100) under amorphous SiO₂ (started beside O233)", "note": "In HSE06's charge 0, −1 and −2 the added atom has pushed one of the stack's own over 2 Å away. The place given is the added atom's, and the trap may lie several Å from it.", "HSE06": -1.56, "HISS": -2.62, "r²SCAN": -0.03}, {"member": "1.8 Å into the amorphous SiO₂ from interface 1, orthorhombic Hf₀.₅Zr₀.₅O₂(100) under amorphous SiO₂ (started beside O145)", "note": "In HSE06 these atoms have left their sites in the clean stack, by up to 2.3 Å: in charge +2, O147, Si187 and O199; in charge +1, O147. The energies and levels of such a charge include that rearrangement. In charge −1 and −2 the atoms ended in different forms in HSE06 and r²SCAN, so part of their difference is one of structure. In HSE06's charge +2 and +1 the added atom has pushed one of the stack's own over 2 Å away. The place given is the added atom's, and the trap may lie several Å from it. In HSE06's charge −2 the atoms that have moved or rebonded reach nearly or right across the cell, so that form may need its own periodic images. ", "HSE06": -1.5, "r²SCAN": 0.03}]}, {"quantity": "the formation energy of charge +1, in eV, with atoms exchanged with their elements and the Fermi level at the valence edge of orthorhombic Hf₀.₅Zr₀.₅O₂", "methods_and_checks": ["Plane-wave PAW DFT, with waves that fade out about a cutoff of 510 eV and end at 561, the one k-point (¼, ¼, ¼) and 0.01 eV of Gaussian smearing. The meta-GGA r²SCAN and the screened hybrid HSE06 each relaxed all the atoms, at a fixed lattice. Each cell is a periodic stack of 200 to 350 atoms or so, and a charge's images are corrected for in a model of layered dielectrics. Each charge has the lowest form that a search found near that site with the charge kept at the defect. Where a level lies outside the stack's gap, one of its charges is only metastable, and may lie several eV over a form that gives its carrier to the bands. A layer's band edges are calculated apart, in the same functional on a k-mesh, and lined up by the potential at its inner atoms. They are the bulk material's, and lack a thin layer's confinement, though a monolayer's are those of the lone sheet. A crystal's have r²SCAN's shift from spin–orbit coupling, which nothing else has, and a glass's lie in the tails of its bands. Against 10 measured levels of dangling bonds at Si and SiC under SiO₂, HSE06 was 0.58 eV off on average (28% of the gap). That failed our check, as it did no better between like cases than predicting no change. On Si its +1/0 levels were on average 0.31 eV too low (28%), and its 0/−1 levels 0.13 eV too high (12%). On SiC those of a C adatom over a second-layer C, which may not be the measured centre, were 2.01 eV too high (62%). Against 46 measured levels of main-group defects in bulk crystals, placed in the middle of such stacks' channels, HSE06 gave a value for 43, and was 0.13 eV off on average (7% of the gap). That missed our marks, but beat predicting no change between like cases. Against 24 measured levels of transition metals placed likewise, HSE06 was 0.18 eV off on average (13% of the gap). That passed our check. Against 9 measured levels in insulators, which are less surely assigned, HSE06 gave a value for 7, and was 0.54 eV off on average (8% of the insulator's calculated gap), mostly too low. That missed our marks, but beat predicting no change between like cases. Against 36 measured valence offsets at insulators, HSE06 was 0.73 eV off on average (36% of their size), mostly too low. That missed our marks, but beat predicting no change between like cases. HSE06's isotropic hyperfine couplings were a median of 22% from 9 measured ones. That missed our marks, but beat predicting no change between like cases."], "members": [{"member": "0.5 Å into the amorphous SiO₂ from interface 1, orthorhombic Hf₀.₅Zr₀.₅O₂(100) under amorphous SiO₂ (started beside O121)", "note": "In charge 0 the atoms ended in different forms in HSE06 and r²SCAN, so part of their difference is one of structure. In HSE06's charge +1 and 0 the added atom has displaced one of the stack's own, which leaves O121 as the interstitial. In HSE06's charge −1 and −2 the added atom has pushed one of the stack's own over 2 Å away. The place given is the added atom's, and the trap may lie several Å from it.", "HSE06": -0.76, "HISS": -1.38, "r²SCAN": -0.09}, {"member": "0.5 Å into the amorphous SiO₂ from interface 1, orthorhombic Hf₀.₅Zr₀.₅O₂(100) under amorphous SiO₂ (started beside O98)", "note": "In HSE06's charge +1, 0, −1 and −2 the added atom has displaced one of the stack's own, which leaves O243 or O98 as the interstitial. ", "HSE06": -0.76, "HISS": -1.38, "r²SCAN": -0.09}, {"member": "1.6 Å into the amorphous SiO₂ from interface 1, orthorhombic Hf₀.₅Zr₀.₅O₂(100) under amorphous SiO₂ (started beside O233)", "note": "In HSE06's charge 0, −1 and −2 the added atom has pushed one of the stack's own over 2 Å away. The place given is the added atom's, and the trap may lie several Å from it."}, {"member": "3.4 Å into the amorphous SiO₂ from interface 1, orthorhombic Hf₀.₅Zr₀.₅O₂(100) under amorphous SiO₂ (started beside O145)", "note": "In HSE06 these atoms have left their sites in the clean stack, by up to 2.3 Å: in charge +2, O147, Si187 and O199; in charge +1, O147. The energies and levels of such a charge include that rearrangement. In charge −1 and −2 the atoms ended in different forms in HSE06 and r²SCAN, so part of their difference is one of structure. In HSE06's charge +2 and +1 the added atom has pushed one of the stack's own over 2 Å away. The place given is the added atom's, and the trap may lie several Å from it. In HSE06's charge −2 the atoms that have moved or rebonded reach nearly or right across the cell, so that form may need its own periodic images. ", "HSE06": -0.83, "HISS": -1.39, "r²SCAN": -0.09}]}, {"quantity": "the level +2/+1, in eV over the valence edge of orthorhombic Hf₀.₅Zr₀.₅O₂", "methods_and_checks": ["Plane-wave PAW DFT, with waves that fade out about a cutoff of 510 eV and end at 561, the one k-point (¼, ¼, ¼) and 0.01 eV of Gaussian smearing. The meta-GGA r²SCAN and the screened hybrid HSE06 each relaxed all the atoms, at a fixed lattice. Each cell is a periodic stack of 200 to 350 atoms or so, and a charge's images are corrected for in a model of layered dielectrics. Each charge has the lowest form that a search found near that site with the charge kept at the defect. Where a level lies outside the stack's gap, one of its charges is only metastable, and may lie several eV over a form that gives its carrier to the bands. A layer's band edges are calculated apart, in the same functional on a k-mesh, and lined up by the potential at its inner atoms. They are the bulk material's, and lack a thin layer's confinement, though a monolayer's are those of the lone sheet. A crystal's have r²SCAN's shift from spin–orbit coupling, which nothing else has, and a glass's lie in the tails of its bands. Against 10 measured levels of dangling bonds at Si and SiC under SiO₂, HSE06 was 0.58 eV off on average (28% of the gap). That failed our check, as it did no better between like cases than predicting no change. On Si its +1/0 levels were on average 0.31 eV too low (28%), and its 0/−1 levels 0.13 eV too high (12%). On SiC those of a C adatom over a second-layer C, which may not be the measured centre, were 2.01 eV too high (62%). Against 46 measured levels of main-group defects in bulk crystals, placed in the middle of such stacks' channels, HSE06 gave a value for 43, and was 0.13 eV off on average (7% of the gap). That missed our marks, but beat predicting no change between like cases. Against 24 measured levels of transition metals placed likewise, HSE06 was 0.18 eV off on average (13% of the gap). That passed our check. Against 9 measured levels in insulators, which are less surely assigned, HSE06 gave a value for 7, and was 0.54 eV off on average (8% of the insulator's calculated gap), mostly too low. That missed our marks, but beat predicting no change between like cases. Against 36 measured valence offsets at insulators, HSE06 was 0.73 eV off on average (36% of their size), mostly too low. That missed our marks, but beat predicting no change between like cases. HSE06's isotropic hyperfine couplings were a median of 22% from 9 measured ones. That missed our marks, but beat predicting no change between like cases."], "members": [{"member": "in charge +2, 0.4 Å into the amorphous SiO₂ from interface 1, orthorhombic Hf₀.₅Zr₀.₅O₂(100) under amorphous SiO₂; in charge +1, 1.6 Å into the amorphous SiO₂ from interface 1, orthorhombic Hf₀.₅Zr₀.₅O₂(100) under amorphous SiO₂ (started beside O233)", "note": "In HSE06's charge 0, −1 and −2 the added atom has pushed one of the stack's own over 2 Å away. The place given is the added atom's, and the trap may lie several Å from it."}, {"member": "in charge +2, 1.8 Å into the amorphous SiO₂ from interface 1, orthorhombic Hf₀.₅Zr₀.₅O₂(100) under amorphous SiO₂; in charge +1, 3.4 Å into the amorphous SiO₂ from interface 1, orthorhombic Hf₀.₅Zr₀.₅O₂(100) under amorphous SiO₂ (started beside O145)", "note": "In HSE06 these atoms have left their sites in the clean stack, by up to 2.3 Å: in charge +2, O147, Si187 and O199; in charge +1, O147. The energies and levels of such a charge include that rearrangement. In charge −1 and −2 the atoms ended in different forms in HSE06 and r²SCAN, so part of their difference is one of structure. In HSE06's charge +2 and +1 the added atom has pushed one of the stack's own over 2 Å away. The place given is the added atom's, and the trap may lie several Å from it. In HSE06's charge −2 the atoms that have moved or rebonded reach nearly or right across the cell, so that form may need its own periodic images. ", "HSE06": 0.66, "TASK": -0.76, "r²SCAN": -0.12}]}]}